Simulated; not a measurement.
{"formula": "Zr2CuAu3Al2", "space_group": "P3m1", "property": "orbital make-up of the electronic states", "method": {"name": "r²SCAN, with Löwdin's projections of the states", "program": "our DFT code", "known_error": "In our tests on 61 crystals, our DFT code and VASP agreed within 0.05 eV on a centre and 1 point on a share nine times in ten, but another choice of orbitals often changes a share by 10 to 60% of itself, and typically moves a centre by 0.1 eV, or by 0.3 for an early metal's d and 0.7 for a metal's p."}, "notes": ["Our DFT code projects the states on free atoms' orbitals, made orthogonal by Löwdin's method, and our own script averages over energy, so counts and shares are approximate.", "A shell's centre is the mean energy of the middle 80% of its filled states, over all its element's atoms, and its marks are the means around their 10% and 90% points. Its count includes its share of the bonds, so a formally empty shell has one too.", "Energies are from the Fermi level, and states are counted down to −12 eV, or −17 for Zr 4d and Al 3p. A shell may have gaps between its marks, so its centre is a mean and needn't be a level. Weight in a distant band can pull a mark far out, and the centre too.", "Densities of states are of both spins, and are converged to about 5%, except beside narrow peaks and in dips. Those at the Fermi level are averaged over about 0.1 eV, so beside a steep edge they take in its tail.", "The rest of the states lies in shells that aren't named, such as most elements' outer s, or in no orbital, as between the atoms. Most metals' empty p shells aren't projected on, so their neighbours' counts and shares take in part of that weight.", "These states are calculated without spin–orbit coupling, which would split Au 5d."], "values": {"filled_shells": {"Zr 4d": {"electrons_per_atom": 3.1, "centre_eV": -2.62, "lower_mark_eV": -6.7, "upper_mark_eV": -0.3}, "Cu 3d": {"electrons_per_atom": 9.7, "centre_eV": -3.5, "lower_mark_eV": -4.6, "upper_mark_eV": -2.8}, "Au 5d": {"electrons_per_atom": 9.5, "centre_eV": -5.82, "lower_mark_eV": -7.0, "upper_mark_eV": -4.1}, "Al 3p": {"electrons_per_atom": 2.7, "centre_eV": -3.4, "lower_mark_eV": -7.3, "upper_mark_eV": -0.6}}, "states_at_the_fermi_level_per_eV_per_atom": 0.5, "mean_states_per_eV_per_atom_in_ranges_from_the_fermi_level": {"−1.5 to 0 eV": 0.48, "−0.3 to 0 eV": 0.48, "0 to 0.3 eV": 0.41, "0 to 1.5 eV": 0.48}, "shares_at_the_fermi_level_percent": {"Zr 4d": 54, "Al 3p": 23, "Au 5d": 12, "Cu 3d": 3, "the rest": 8}, "states_at_the_fermi_level_per_eV_per_atom_of_its_element": {"Zr 4d": 1.09, "Cu 3d": 0.12, "Au 5d": 0.15, "Al 3p": 0.47}}, "structure": {"cell": {"a": 4.371, "c": 8.566}, "sites": [["Zr", "1a", 0, 0, 0], ["Zr", "1b", "1/3", "2/3", 0.4883], ["Cu", "1a", 0, 0, 0.3305], ["Au", "1a", 0, 0, 0.6442], ["Au", "1b", "1/3", "2/3", 0.1634], ["Au", "1b", "1/3", "2/3", 0.8343], ["Al", "1c", "2/3", "1/3", 0.263], ["Al", "1c", "2/3", "1/3", 0.7408]], "relaxed_in": "r²SCAN", "starting_structure": "a calculated one from the Open Quantum Materials Database"}, "ground_state": {"method": "r²SCAN", "program": "our DFT code", "energy_above_hull_meV_per_atom": 24, "magnetic_order": "none"}, "notes_on_the_results": {"notes": ["Within 1.5 eV of the Fermi level the density of states, per eV and atom and averaged over about 0.1 eV, is highest (1.08) at +1.35 eV. Within 1.5 eV of the Fermi level it is lowest (0.18) at +0.80 eV."]}, "run_times": {"this_property": ["Our DFT code, r²SCAN single point with density of states (8 atoms, 324 k-points, 2,312-point k-mesh for the density of states): 26 s on 16 vCPUs (AMD EPYC)."]}}